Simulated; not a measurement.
{"formula": "La5Au2In", "space_group": "I4/mcm", "property": "electric field gradients and quadrupole couplings", "method": {"name": "r²SCAN", "program": "dft", "known_error": "These runs use the DFT code's usual PAW data, as the ground state did."}, "notes": ["The gradients are for atoms at rest. Vzz is the tensor's principal value of largest size. A coupling is the size of eQVzz/h, for the isotope's tabulated quadrupole moment Q (Stone, IAEA, INDC(NDS)-0833, 2021). A site's number counts its element's sites in the structure's order.", "Spin–orbit coupling is left out, which can move the gradients at and beside Au and In. In our tests it moved some heavy elements' by next to nothing, and Bi's in Bi₂Se₃ by over half.", "The gradients are those of the magnetic state, whose order, uneven filling of the orbitals or slight distortion can give a site a gradient or an asymmetry that the structure's symmetry forbids. Where it makes a site's atoms differ, the largest is given. An NQR line leaves out the hyperfine field of that order, which would split it."], "caution": "Some of these results are doubtful; see the notes after them.", "values": {"sites": {"La1": {"Vzz_1e21_V_per_m2": -1.19, "asymmetry": 0.0, "isotope": "139La", "quadrupole_coupling_size_MHz": 5.92, "highest_NQR_line_MHz": 1.27}, "La2": {"Vzz_1e21_V_per_m2": -6.25, "asymmetry": 0.83, "isotope": "139La", "quadrupole_coupling_size_MHz": 31.1, "highest_NQR_line_MHz": 6.17}, "Au": {"Vzz_1e21_V_per_m2": -8.94, "asymmetry": 0.99, "isotope": "197Au", "quadrupole_coupling_size_MHz": 118, "highest_NQR_line_MHz": 68.0}, "In": {"Vzz_1e21_V_per_m2": -1.72, "asymmetry": 0.0, "isotope": "115In", "quadrupole_coupling_size_MHz": 32.1, "highest_NQR_line_MHz": 5.35}}}, "structure": {"cell": {"a": 8.444, "c": 14.006}, "sites": [["La", "4c", 0, 0, 0], ["La", "16l", 0.1572, 0.6572, 0.1444], ["Au", "8h", 0.3651, 0.8651, 0], ["In", "4a", 0, 0, 0.25]], "relaxed_in": "r²SCAN", "starting_structure": "a calculated one from the Alexandria database"}, "ground_state": {"method": "r²SCAN", "program": "dft", "energy_above_hull_meV_per_atom": 12, "magnetic_order": "ferromagnetic"}, "notes_on_the_results": {"notes": ["By Löwdin's projections in the DFT code, Au's d orbitals hold 9.53 electrons, and dxy + dx²−y² − (dxz + dyz)/2 − dz² is 0.00, with z along the axis of Vzz. These counts move charge from anions to cations, so they compare only between sites with like neighbours, and to about 0.03 electron. A positive imbalance makes Vzz more positive, but uneven p orbitals, which aren't counted, often outweigh it.", "The gradient at Au is less sure than the known error says. Those of linear gold(I) were 11 to 38% too small, and those of square-planar gold(III) up to 1.9 mm/s off, most of all where the measured one is near zero.", "At La1, La2 and In, a coarser mesh of k-points may change the gradient by up to a quarter, or by 0.04 × 10²¹ V/m² where it is small.", "Where the asymmetry is near 1, Vzz's sign and axis say little.", "The remaining notes are on the crystal's structure and ground state.", "DFT often gives a metal weak moments that the real one lacks, so this one's may not be real."]}, "run_times": {"this_property": ["r²SCAN single point with electric field gradients (16 atoms, 432 k-points, spin-polarised): 4.2 min on 16 vCPUs (Intel Xeon).", "r²SCAN single point with electric field gradients on a coarser k-mesh as a check (16 atoms, 200 k-points, spin-polarised): 4.4 min on 4 vCPUs (Intel Xeon).", "r²SCAN single point (16 atoms, 200 k-points, spin-polarised): 67 s on 16 vCPUs (AMD EPYC).", "Together these used 1.7 vCPU-hours."]}}